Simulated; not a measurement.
{"defect": "Ga in place of Al", "place": "2.8 Å into the amorphous Al₂O₃ from interface 1, the Ga face, (0001), of Al₀.₂₅Ga₀.₇₅N under Al₂O₃", "stack": "Al₂O₃ on Al₀.₂₅Ga₀.₇₅N(0001)", "series": ["Ga on the Al site of amorphous Al₂O₃ in a stack of Al₂O₃ on Al₀.₂₅Ga₀.₇₅N(0001), by its depth at interface 1, the Ga face, (0001), of Al₀.₂₅Ga₀.₇₅N under Al₂O₃"], "model": "The clean cell has 285 atoms and is 11.5 × 11.5 Å in the plane. It repeats 13 Å of Al₀.₂₅Ga₀.₇₅N and 11 Å of amorphous Al₂O₃, with no vacuum. The cell is a periodic stack of 13 Å of Al₀.₂₅Ga₀.₇₅N(0001), at GaN's r²SCAN lattice in the plane, and 11 Å of amorphous Al₂O₃, of about 3.2 g/cm³. The alloy's Al atoms lie at random, while its band edges are those of an ordered crystal. The channel's two faces have 12 N–Al, 10 Ga–O, 4 Al–O, 3 N–H and 1 Ga–H bonds. The film has just enough oxygen to close every shell. The learned potentials NEP89 and PET-MAD melted the film and cooled it over about 110 ps, with restraints that kept the faces' chosen bonds, the layers and a small dipole, and hindered its crystallising. It was chosen from several such quenches for a clean gap and a weak field in the channel, in r²SCAN, as Al₂O₃ on GaN(0001), whose elements were then changed. r²SCAN made and undid 24 defects in it, to let it settle, and relaxed its atoms and its period. A real interface has many local structures, and this is only one model. The disorder of so small a cell leaves a built-in field of about 0.6 V/nm in the film, in HSE06, which shifts its levels with depth. The Al₂O₃ has partly ordered, following the crystal, with its O in five planes, so it is no true glass, though its band edges are taken as the glass's.", "method": "Plane-wave PAW DFT in our DFT code, with waves that fade out about a cutoff of 510 eV and end at 561, the one k-point (¼, ¼, ¼) and 0.01 eV of Gaussian smearing. The meta-GGA r²SCAN and the screened hybrid HSE06 each relaxed all the atoms, at a fixed lattice. The learned potential PET-MAD, which knows no charge, relaxed 44 starts near this site and proposed 12 forms. Rough neutral single points, and then the relaxed states' orbitals, suggested which charges could be stable with the Fermi level between about -0.4 and 5.0 eV on HSE06's scale below. No charge past ±4 was tried, nor past ±2 in a cell that differs from the clean one only by an O atom or an added H. r²SCAN relaxed the likeliest forms, and some that were built by rule, with the charge +2, +1, 0 or −1. In each charge that it held, it also relaxed any new form among the lowest two that another learned potential found from those forms and 32 or more distortions. That search had two rounds, whose starts and forms are counted together, repeats included. The second had more and other distortions, and handed up to twice as many forms to r²SCAN. HSE06 relaxed the lowest of them and further starts, with the charge 0 or −1. Each charge's lowest state was then solved again, in every functional, with a free spin and a search for lower electronic states. A charge counts only if it stays at the defect. Its periodic images are removed by this study's own solution of Komsa and Pasquarello's model, with a Gaussian charge and a fitted dipole between layers of calculated permittivity, lined up at the far atoms. As a check, HSE06 relaxed each state again in a cell of twice the area, without that search. A layer's band edges are calculated apart, in the same functional on a k-mesh, and lined up by the potential at its inner atoms. They are the bulk material's, and lack a thin layer's confinement, though a monolayer's are those of the lone sheet. A crystal's have r²SCAN's shift from spin–orbit coupling, which nothing else has, and a glass's lie in the tails of its bands. No energy has vibrations or temperature.", "known_errors": "Against 10 measured levels of dangling bonds at Si and SiC under SiO₂, HSE06 was 0.58 eV off on average (28% of the gap). That failed our check, as it did no better between like cases than predicting no change. On Si its +1/0 levels were on average 0.31 eV too low (28%), and its 0/−1 levels 0.13 eV too high (12%). On SiC those of a C adatom over a second-layer C, which may not be the measured centre, were 2.01 eV too high (62%). On the hollow site, which was tried afterwards, its +1/0 level was 0.43 eV too low (13%), and its 0/−1 level 0.92 eV too high (28%). Against 46 measured levels of main-group defects in bulk crystals, placed in the middle of such stacks' channels, HSE06 gave a value for 43, and was 0.13 eV off on average (7% of the gap). That missed our marks, but beat predicting no change between like cases. Against 24 measured levels of transition metals placed likewise, HSE06 was 0.18 eV off on average (13% of the gap). That passed our check. Against 9 measured levels in insulators, which are less surely assigned, HSE06 gave a value for 7, and was 0.54 eV off on average (8% of the insulator's calculated gap), mostly too low. That missed our marks, but beat predicting no change between like cases. Against 36 measured valence offsets at insulators, HSE06 was 0.73 eV off on average (36% of their size), mostly too low. That missed our marks, but beat predicting no change between like cases. HSE06's isotropic hyperfine couplings were a median of 22% from 9 measured ones. That missed our marks, but beat predicting no change between like cases. This stack's HSE06 barrier for holes from Al₀.₂₅Ga₀.₇₅N into amorphous Al₂O₃, at its (0001) face, is 0.77 eV (77%) under the median of 2 laboratories' measurements. This stack's HSE06 barrier for electrons from Al₀.₂₅Ga₀.₇₅N into amorphous Al₂O₃, at its (0001) face, is 0.64 eV (30%) under one laboratory's measurement. A 4×4 k-mesh moved r²SCAN's formation energies of seven defects by up to 0.03 eV (about 1%) in a stack on Si that is 12 Å wide, and a Si vacancy's by 0.18 eV (about 5%) in one of 11 Å. The search for forms had one round unless the method says two, and it can miss a lower one, above all in a glass. After one round, a harder search put some charge over 0.1 eV lower in r²SCAN in 18 of 70 random defects, by 0.55 eV on average (19% of those formation energies) and up to 1.3. After two, a third round did so in 8 of 50 others, by 0.47 eV on average (23% of those formation energies) and up to 1.0. A state with fewer than two unpaired electrons had our DFT code's light search for lower electronic states, and its standard one lowered none of 180 such states. In 139 defects, VASP's r²SCAN levels on the same structures differed by 0.02 eV on average (0.8% of the first layer's HSE06 gap).", "notes": ["None of the other charges that were tried gave HSE06 a deep level in that range. This cell can't show a shallow level.", "The defect may have further levels in its own layer's wider gap, since a charge whose orbital lies in the bands of Al₀.₂₅Ga₀.₇₅N can't be kept on it here."], "conventions": "Edges, levels and orbitals count from each functional's own valence edge of Al₀.₂₅Ga₀.₇₅N, where that layer comes nearest to the defect. A formation energy has the Fermi level there, and exchanges atoms with α-Ga and fcc Al. A solid element has its r²SCAN structure, a dense k-mesh, and no spin unless it's Cr, Mn, Fe, Co or Ni. A hybrid's energy for a metal is a doubtful zero, as the program often warned there of an unstable state, and its search lowered Co and Ni by 0.1 to 0.3 eV an atom. Atoms keep their numbers in the clean stack. The near atoms' places count from the defect's centre, with z across the layers. Each is at its periodic image nearest that, so a bond may cross the cell's edge. An IAO charge is an atom's charge in our DFT code's intrinsic atomic orbitals.", "the_site_in_the_clean_stack_in_HSE06": {"atoms": [{"atom": "Al189", "bonds_angstrom": ["O 1.795", "O 1.825", "O 1.863", "O 1.923", "O 1.960", "O 2.067"], "iao_charge": 1.25}]}, "band_edges_eV": {"HSE06": {"Al₀.₂₅Ga₀.₇₅N": {"valence": 0.0, "conduction": 3.71}, "amorphous Al₂O₃": {"valence": -0.45, "conduction": 4.99}}, "HISS": {"Al₀.₂₅Ga₀.₇₅N": {"valence": 0.0, "conduction": 4.6}, "amorphous Al₂O₃": {"valence": -0.66, "conduction": 5.85}}, "TASK": {"Al₀.₂₅Ga₀.₇₅N": {"valence": 0.0, "conduction": 3.67}, "amorphous Al₂O₃": {"valence": -0.3, "conduction": 5.82}}, "r²SCAN": {"Al₀.₂₅Ga₀.₇₅N": {"valence": 0.0, "conduction": 2.89}, "amorphous Al₂O₃": {"valence": -0.18, "conduction": 4.19}}, "G₀W₀ from HSE06, in the bulk crystal, on HSE06's scale, with no like correction to the defect's levels": {"known_error": "G₀W₀'s edges aren't shown to be better than the hybrids'. It has no vertex terms or vibrations, its gap of Si is 1.41 eV, or 26% over the 1.12 measured at room temperature, and a start from r²SCAN made seven crystals' gaps 6 to 15% narrower.", "Al₀.₂₅Ga₀.₇₅N": {"valence": -0.83, "conduction": 3.65}}}, "lowest held charges as the Fermi level rises through the gap of Al₀.₂₅Ga₀.₇₅N": {"HSE06": ["0"], "HISS": ["0"], "TASK": ["0"], "r²SCAN": ["0"]}, "charge_states": [{"charge": "0", "formation_energy_eV": {"HSE06": 3.24, "HISS": 3.4, "r²SCAN": 3.28}, "in_HSE06": {"net_spin_moment_mu_B": 0, "atoms": [{"atom": "Ga286", "bonds_angstrom": {"O261": 1.855, "O234": 1.899, "O164": 1.902, "O267": 1.995, "O246": 2.021, "O233": 2.187}, "iao_charge": 1.11}], "new_bonds_angstrom": {"O164–Ga286": 1.9, "O233–Ga286": 2.19, "O234–Ga286": 1.9, "O246–Ga286": 2.02, "O261–Ga286": 1.85, "O267–Ga286": 1.99}, "largest_move_of_a_host_atom_angstrom": {"within 5 Å": 0.1, "beyond": 0.05}, "included_correction_for_periodic_images_eV": 0.0, "near_atoms_angstrom": {"Ga286": [0.0, 0.0, 0.0], "O261": [-0.28, -1.8, 0.35], "O234": [1.86, -0.37, -0.16], "O164": [-0.31, 0.49, -1.81], "O267": [0.3, 1.96, 0.25], "O246": [-1.83, 0.12, 0.85], "O233": [0.46, 0.0, 2.14], "Al211": [-1.14, 2.01, -1.21], "Al209": [2.06, -0.94, 1.61], "Al253": [-1.82, -1.58, 1.48], "Al262": [0.35, 1.78, 2.18], "Al199": [-0.55, -2.87, -0.99], "Al276": [3.04, 0.7, -0.96], "Al255": [-2.79, 1.55, 1.27], "O163": [1.1, -2.69, -1.87], "Al196": [2.69, -2.1, -1.05], "O185": [-1.31, 2.47, 2.24]}}, "change of HSE06's formation energy in a cell of twice the area, eV": 0.0, "higher_forms_without_the_electronic_search": {"HSE06": [{"eV_higher": 0.13, "net_spin_moment_mu_B": 0, "new_bonds_angstrom": {"O164–Ga286": 1.88, "Al178–O217": 2.29, "O181–Al213": 1.92, "O233–Ga286": 2.22, "O234–Ga286": 2.0, "O246–Ga286": 2.06, "O261–Ga286": 1.82, "O267–Ga286": 1.98}, "broken_bonds_angstrom": {"O181–Al209": 2.94, "Al182–O239": 2.49}}], "r²SCAN": [{"eV_higher": 0.1, "net_spin_moment_mu_B": 0, "new_bonds_angstrom": {"O164–Ga286": 1.88, "O181–Al213": 1.93, "O233–Ga286": 2.22, "O234–Ga286": 2.0, "O246–Ga286": 2.06, "O261–Ga286": 1.83, "O267–Ga286": 1.98}, "broken_bonds_angstrom": {"O181–Al209": 2.94, "Al182–O239": 2.49}}]}}], "to_add_to_HSE06's_formation_energies_eV": {"with Al from amorphous Al₂O₃ that is in equilibrium with the element O": -7.49}, "charges_tried_and_not_held": {"HSE06": {"−1": "an electron lay in the stack's own empty states, wholly or in part"}, "r²SCAN": {"+2": "a hole lay in the stack's own filled states, wholly or in part", "+1": "a hole lay in the stack's own filled states, wholly or in part", "−1": "an electron lay in the stack's own empty states, wholly or in part"}}, "agreement_of_the_functionals": {"formation_energies_of_one_sign": "1 of 1"}, "run_times": ["r²SCAN relaxation in our DFT code (285 atoms): 55 s on 16 vCPUs (AMD EPYC).", "search of the defect's forms with the learned potential PET-MAD, 2 runs (285 atoms): 231 to 253 s each on 16 vCPUs (AMD EPYC, Intel Xeon).", "r²SCAN single point with a search for lower states in our DFT code (285 atoms): 111 s on 16 vCPUs (AMD EPYC).", "r²SCAN rough single points on the proposed forms in our DFT code, 4 runs (285 atoms): 75 to 140 s each on 16 vCPUs (AMD EPYC, Intel Xeon, Intel Xeon 6975P-C).", "r²SCAN relaxation in our DFT code, 8 runs (285 atoms): 11 to 27 s each on one H100.", "relaxations with a learned potential, and not DFT, 2 runs (285 atoms): 8 to 16 s each on one shared H100.", "r²SCAN single point with a search for lower states in our DFT code (285 atoms): 17 s on one H100.", "HSE06 relaxation in our DFT code (285 atoms): 322 s on 16 vCPUs (AMD EPYC).", "HSE06 single point with a search for lower states in our DFT code (285 atoms): 36 s on one H200.", "HSE06 relaxation in our DFT code, 4 runs (285 to 570 atoms): 16 to 35 s each on one H100.", "HSE06 single point with a search for lower states in our DFT code (285 atoms): 37 s on one H100.", "HISS single point with a search for lower states in our DFT code (285 atoms): 58 s on one H100.", "HISS single point with a search for lower states in our DFT code (285 atoms): 59 s on one H200.", "TASK single point with a search for lower states in our DFT code (285 atoms): 13 s on one H100.", "TASK single point with a search for lower states in our DFT code (285 atoms): 141 s on 16 vCPUs (AMD EPYC).", "HSE06 relaxation in our DFT code (570 atoms): 31 s on one H200."]}